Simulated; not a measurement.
{"formula": "Mn2V3W(PO4)6", "space_group": "P1", "property": "altermagnetism and spin splitting", "method": {"name": "r²SCAN+U (U = 1.7 eV on Mn, 1 eV on V and 3 eV on W)", "program": "dft", "known_error": "Its classing of a given order agreed with a second analysis for all 137 antiferromagnets in our tests, so it is as sure as the calculated order and structure."}, "notes": ["The values leave out spin–orbit coupling.", "The remaining notes are on the crystal's structure and ground state.", "The gap in r²SCAN+U may be too narrow, but a U on Mo or W can also open a gap in a crystal that is really a metal.", "The magnetic orders were compared without spin–orbit coupling, which is strong on W, and can change which is lowest.", "r²SCAN+U can choose the wrong magnetic order, or give one to a crystal that really has none.", "With a U, an order of the d orbitals can distort a crystal far more than it really does."], "caution": "The crystal's structure or ground state is in some doubt; see the notes after the results.", "structure": {"cell": {"a": 8.551, "b": 8.565, "c": 8.614, "alpha": 119.69, "beta": 90.29, "gamma": 119.63}, "sites": [["Mn", "1a", 0, 0, 0], ["Mn", "1a", 0.4986, 0.0046, 0.503], ["V", "1a", 0.1396, 0.7211, 0.8629], ["V", "1a", 0.3545, 0.2896, 0.6451], ["V", "1a", 0.642, 0.7252, 0.3624], ["W", "1a", 0.8543, 0.2948, 0.1479], ["P", "1a", 0.0418, 0.806, 0.2577], ["P", "1a", 0.2522, 0.5112, 0.4676], ["P", "1a", 0.4516, 0.2164, 0.9606], ["P", "1a", 0.5348, 0.7952, 0.0448], ["P", "1a", 0.7451, 0.5087, 0.549], ["P", "1a", 0.9567, 0.2187, 0.7524], ["O", "1a", 0.0528, 0.8333, 0.0945], ["O", "1a", 0.0846, 0.3377, 0.2691], ["O", "1a", 0.1154, 0.1946, 0.6999], ["O", "1a", 0.1874, 0.6243, 0.62], ["O", "1a", 0.2351, 0.9691, 0.415], ["O", "1a", 0.2605, 0.0358, 0.944], ["O", "1a", 0.3018, 0.3752, 0.4906], ["O", "1a", 0.3822, 0.8273, 0.0127], ["O", "1a", 0.411, 0.6831, 0.4443], ["O", "1a", 0.4436, 0.1837, 0.7678], ["O", "1a", 0.499, 0.4342, 0.1182], ["O", "1a", 0.5077, 0.5888, 0.8853], ["O", "1a", 0.5588, 0.831, 0.2398], ["O", "1a", 0.5855, 0.3236, 0.5568], ["O", "1a", 0.6128, 0.1884, 0.0009], ["O", "1a", 0.6847, 0.6244, 0.5064], ["O", "1a", 0.7348, 0.9875, 0.0703], ["O", "1a", 0.762, 0.0413, 0.5952], ["O", "1a", 0.8129, 0.3915, 0.3885], ["O", "1a", 0.8858, 0.8247, 0.324], ["O", "1a", 0.9096, 0.6823, 0.739], ["O", "1a", 0.9352, 0.1859, 0.9193], ["O", "1a", 0.9955, 0.4387, 0.8221], ["O", "1a", 0.9976, 0.5761, 0.1882]], "relaxed_in": "r²SCAN+U (U = 1.7 eV on Mn, 1 eV on V and 3 eV on W)", "starting_structure": "a calculated one from the Materials Project"}, "values": {"is_altermagnet": false, "largest_spin_moment_within_a_sphere_μB": 4.32}, "ground_state": {"method": "r²SCAN+U", "program": "dft", "energy_above_hull_meV_per_atom": 18, "magnetic_order": "antiferromagnetic"}, "notes_on_the_results": {"notes": ["In the calculated order, spins are opposed in all of the Mn1–V1 pairs at 2.93 Å and in all of the Mn2–V3 pairs at 2.96 Å. An element's sites are numbered as they come in the structure. The real crystal's pattern can be another.", "It isn't an altermagnet, since a translation takes one spin's atoms to the other's, which makes the two spins' bands the same at every k-point. None of the orders that were searched is one.", "The remaining notes are on the crystal's structure and ground state.", "The crystal's relaxation began in space group R3 with 36 atoms in the primitive cell, and didn't keep that symmetry."]}}